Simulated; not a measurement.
{"material": "Re(0001) on AlN(10−10) (wurtzite structure)", "family": "metal films on covalent crystals", "design": {"metal": "Re(0001)", "substrate": "AlN(10-10)"}, "interface": "Re(0001) on AlN(10−10) (wurtzite structure)", "metal_structure": "hcp", "model": "A clean film on a clean face, at 0 K. It is strained to a common cell with at least six of its atoms to a layer, and never to a smaller one or a multiple of that, even where the two lattices match, so it usually meets the face at many different sites. The work of adhesion is the work to part them, or twice the metal's surface energy if that is less. The contact angle follows from it by the Young–Dupré equation.", "method": "r²SCAN+rVV10 with PAW at 450 eV, in the DFT code. The learned potential PET-MAD searched for the face's reconstruction and the film's placing, and DFT relaxed the lowest that it found, with the ceramic's lower half held and the film's outer layers rigid. There is no dipole correction. Each material's crystal and surface energy, and an insulator's band edges, were calculated once beforehand, and aren't among this design's timed runs.", "check_against_measurements": {"summary": "This method failed its check. The work of adhesion was compared with published wetting, mostly read at second hand. Nearly all is of liquid drops, whose works were divided by 0.78, the median ratio of the liquids' measured tensions to the calculated surface energies. On 27 pairs, changes were 0.65 J/m² off, where 0.45 was allowed and predicting none gives 0.61, and the values were 0.7 J/m² too high on average, perhaps because the measured faces were oxidised. Changes of metal on one crystal were 0.44 off, against 0.70, and changes of crystal 0.92, against 0.36. The angle was not scored, and the height and the barrier are unchecked. Only six of the listed crystals were compared, and no film of Sb, Bi or a compound.", "properties": {}}, "work_of_adhesion_J_per_m2": 2.68, "work_to_part_J_per_m2": 2.68, "work_to_part_before_sides_relax_J_per_m2": 3.53, "work_to_part_by_PET_MAD_J_per_m2": 2.45, "given_back_as_sides_relax_J_per_m2": {"film": 0.4, "ceramic": 0.45}, "contact_angle_degrees": 100, "metal_surface_energy_J_per_m2": 3.21, "ceramic_surface_energy_mean_of_both_faces_J_per_m2": 2.61, "first_layer_above_highest_ceramic_atom_angstrom": 2.19, "first_layer_to_nearest_ceramic_atom": {"Re–Al": {"least_angstrom": 2.57, "mean_angstrom": 2.81, "film_atoms": 12, "film_atoms_near_the_least": 10, "near_means_within_angstrom": 0.35}, "Re–N": {"least_angstrom": 2.17, "mean_angstrom": 2.8, "film_atoms": 12, "film_atoms_near_the_least": 6, "near_means_within_angstrom": 0.35}}, "in_the_top_angstrom_of_a_cell_of_the_bare_face": "2 N and 2 Al", "area_angstrom2": 77.1, "film_principal_strains": [0.043, -0.0606], "angle_as_laid_between_film_shortest_in_plane_bond_and_face_shortest_repeat_degrees": 0.0, "k_mesh": [5, 2, 1], "electron_barrier_with_HSE06_edges_eV": 2.94, "ceramic_HSE06_gap_on_its_mesh_eV": 5.63, "barrier_range_over_the_middle_atoms_eV": 0.48, "barrier_definition": "The bulk's HSE06 conduction edge, lined up on the electrostatic potential at the slab's middle atoms, less the slab's r²SCAN+rVV10 Fermi level. The range is the span of those atoms' line-ups. That span is between single sites of a thin, relaxed slab, and isn't the mean's error. In 173 test designs the innermost atoms alone moved the mean by at most about 0.25 eV.", "bulk_HSE06_and_r2SCAN_edges_seconds_on_16_CPUs": 20, "structure_relaxed_by_PET_MAD": {"cell_angstrom": [[0.0, 4.973, 0.0], [-15.515, 0.0, 0.0], [0.0, 0.0, 28.839]], "elements": ["Al", "Al", "Al", "Al", "Al", "N", "N", "N", "N", "N", "Al", "Al", "Al", "Al", "Al", "N", "N", "N", "N", "N", "Al", "Al", "Al", "Al", "Al", "N", "N", "N", "N", "N", "Al", "Al", "Al", "Al", "Al", "N", "N", "N", "N", "N", "Al", "Al", "Al", "Al", "Al", "N", "N", "N", "N", "N", "Al", "Al", "Al", "Al", "Al", "N", "N", "N", "N", "N", "Al", "Al", "Al", "Al", "Al", "N", "N", "N", "N", "N", "Al", "Al", "Al", "Al", "Al", "N", "N", "N", "N", "N", "Re", "Re", "Re", "Re", "Re", "Re", "Re", "Re", "Re", "Re", "Re", "Re", "Re", "Re", "Re", "Re", "Re", "Re", "Re", "Re", "Re", "Re", "Re", "Re", "Re", "Re", "Re", "Re", "Re", "Re", "Re", "Re", "Re", "Re", "Re", "Re", "Re", "Re", "Re", "Re", "Re", "Re", "Re", "Re", "Re", "Re", "Re", "Re"], "positions_angstrom": [[-12.412, 0.126, 5.695], [-9.308, 0.126, 5.695], [-6.206, 0.126, 5.695], [-3.103, 0.126, 5.695], [-15.514, 0.126, 5.695], [-12.412, 1.876, 5.5], [-9.309, 1.876, 5.5], [-6.206, 1.876, 5.5], [-3.103, 1.876, 5.5], [0.0, 1.876, 5.5], [-10.86, 2.459, 6.265], [-7.757, 2.459, 6.265], [-4.654, 2.459, 6.265], [-1.551, 2.459, 6.265], [-13.963, 2.459, 6.265], [-10.86, 4.358, 6.333], [-7.757, 4.358, 6.333], [-4.654, 4.358, 6.333], [-1.551, 4.358, 6.333], [-13.963, 4.358, 6.333], [-10.86, 0.015, 8.169], [-7.757, 0.015, 8.169], [-4.654, 0.015, 8.169], [-1.551, 0.015, 8.169], [-13.963, 0.015, 8.169], [-10.86, 1.901, 8.143], [-7.757, 1.901, 8.143], [-4.654, 1.901, 8.143], [-1.552, 1.901, 8.143], [-13.963, 1.901, 8.143], [-12.412, 2.483, 9.022], [-9.309, 2.483, 9.022], [-6.206, 2.483, 9.022], [-3.103, 2.483, 9.022], [0.0, 2.483, 9.022], [-12.412, 4.38, 9.022], [-9.309, 4.38, 9.022], [-6.206, 4.38, 9.022], [-3.103, 4.38, 9.022], [0.0, 4.38, 9.022], [-12.4, 4.974, 10.829], [-9.312, 4.978, 10.836], [-6.202, 4.978, 10.836], [-3.114, 4.974, 10.829], [0.0, 4.976, 10.807], [-12.404, 1.899, 10.828], [-9.312, 1.903, 10.83], [-6.2, 1.903, 10.829], [-3.109, 1.899, 10.827], [0.001, 1.896, 10.816], [-10.862, 2.493, 11.71], [-7.756, 2.498, 11.687], [-4.65, 2.493, 11.71], [-1.548, 2.496, 11.675], [-13.964, 2.495, 11.675], [-10.847, 4.391, 11.778], [-7.757, 4.393, 11.754], [-4.667, 4.391, 11.778], [-1.552, 4.383, 11.695], [-13.962, 4.383, 11.696], [-10.878, 4.978, 13.593], [-7.756, 5.007, 13.534], [-4.634, 4.978, 13.594], [-1.533, 4.97, 13.486], [-13.98, 4.969, 13.487], [-10.878, 1.888, 13.522], [-7.753, 1.899, 13.472], [-4.63, 1.887, 13.522], [-1.531, 1.872, 13.469], [-13.98, 1.872, 13.47], [-12.472, 2.499, 14.365], [-9.317, 2.482, 14.375], [-6.189, 2.481, 14.376], [-3.038, 2.499, 14.365], [-15.513, 2.49, 14.342], [-12.468, 4.362, 14.365], [-9.279, 4.36, 14.515], [-6.232, 4.359, 14.517], [-3.045, 4.362, 14.362], [-0.0, 4.351, 14.319], [-15.516, 4.322, 16.43], [-14.18, 6.764, 16.655], [-18.168, 4.296, 16.474], [-16.851, 6.762, 16.654], [-20.776, 4.227, 16.705], [-19.486, 6.706, 16.727], [-23.277, 4.293, 16.284], [-22.022, 6.675, 16.806], [-25.777, 4.228, 16.709], [-24.53, 6.679, 16.808], [-28.382, 4.295, 16.479], [-27.061, 6.708, 16.73], [-16.798, 5.102, 18.766], [-15.519, 7.624, 18.791], [-19.368, 5.078, 18.816], [-18.098, 7.623, 18.804], [-21.985, 5.065, 18.874], [-20.679, 7.607, 18.903], [-24.564, 5.064, 18.874], [-23.275, 7.66, 18.898], [-27.185, 5.079, 18.819], [-25.873, 7.609, 18.906], [-14.239, 5.103, 18.767], [-28.455, 7.624, 18.807], [-15.518, 4.258, 21.114], [-14.225, 6.744, 21.114], [-18.104, 4.258, 21.114], [-16.811, 6.744, 21.114], [-20.69, 4.258, 21.114], [-19.397, 6.744, 21.114], [-23.276, 4.258, 21.114], [-21.983, 6.744, 21.114], [-25.861, 4.258, 21.114], [-24.568, 6.744, 21.114], [-28.447, 4.258, 21.114], [-27.154, 6.744, 21.114], [-16.811, 5.086, 23.339], [-15.518, 7.573, 23.339], [-19.397, 5.086, 23.339], [-18.104, 7.573, 23.339], [-21.983, 5.086, 23.339], [-20.69, 7.573, 23.339], [-24.568, 5.086, 23.339], [-23.276, 7.573, 23.339], [-27.154, 5.086, 23.339], [-25.861, 7.573, 23.339], [-14.225, 5.086, 23.339], [-28.447, 7.573, 23.339]]}, "structure_relaxed_by_DFT": {"cell_angstrom": [[0.0, 4.973, 0.0], [-15.515, 0.0, 0.0], [0.0, 0.0, 28.839]], "elements": ["Al", "Al", "Al", "Al", "Al", "N", "N", "N", "N", "N", "Al", "Al", "Al", "Al", "Al", "N", "N", "N", "N", "N", "Al", "Al", "Al", "Al", "Al", "N", "N", "N", "N", "N", "Al", "Al", "Al", "Al", "Al", "N", "N", "N", "N", "N", "Al", "Al", "Al", "Al", "Al", "N", "N", "N", "N", "N", "Al", "Al", "Al", "Al", "Al", "N", "N", "N", "N", "N", "Al", "Al", "Al", "Al", "Al", "N", "N", "N", "N", "N", "Al", "Al", "Al", "Al", "Al", "N", "N", "N", "N", "N", "Re", "Re", "Re", "Re", "Re", "Re", "Re", "Re", "Re", "Re", "Re", "Re", "Re", "Re", "Re", "Re", "Re", "Re", "Re", "Re", "Re", "Re", "Re", "Re", "Re", "Re", "Re", "Re", "Re", "Re", "Re", "Re", "Re", "Re", "Re", "Re", "Re", "Re", "Re", "Re", "Re", "Re", "Re", "Re", "Re", "Re", "Re", "Re"], "positions_angstrom": [[-12.412, 0.126, 5.695], [-9.308, 0.126, 5.695], [-6.206, 0.126, 5.695], [-3.103, 0.126, 5.695], [-15.514, 0.126, 5.695], [-12.412, 1.876, 5.5], [-9.309, 1.876, 5.5], [-6.206, 1.876, 5.5], [-3.103, 1.876, 5.5], [0.0, 1.876, 5.5], [-10.86, 2.459, 6.265], [-7.757, 2.459, 6.265], [-4.654, 2.459, 6.265], [-1.551, 2.459, 6.265], [-13.963, 2.459, 6.265], [-10.86, 4.358, 6.333], [-7.757, 4.358, 6.333], [-4.654, 4.358, 6.333], [-1.551, 4.358, 6.333], [-13.963, 4.358, 6.333], [-10.86, 0.015, 8.169], [-7.757, 0.015, 8.169], [-4.654, 0.015, 8.169], [-1.551, 0.015, 8.169], [-13.963, 0.015, 8.169], [-10.86, 1.901, 8.143], [-7.757, 1.901, 8.143], [-4.654, 1.901, 8.143], [-1.552, 1.901, 8.143], [-13.963, 1.901, 8.143], [-12.412, 2.483, 9.022], [-9.309, 2.483, 9.022], [-6.206, 2.483, 9.022], [-3.103, 2.483, 9.022], [0.0, 2.483, 9.022], [-12.412, 4.38, 9.022], [-9.309, 4.38, 9.022], [-6.206, 4.38, 9.022], [-3.103, 4.38, 9.022], [0.0, 4.38, 9.022], [-12.405, 4.972, 10.837], [-9.317, 4.974, 10.828], [-6.198, 4.974, 10.828], [-3.11, 4.972, 10.837], [-0.0, 4.975, 10.82], [-12.412, 1.898, 10.826], [-9.32, 1.896, 10.816], [-6.195, 1.896, 10.816], [-3.104, 1.898, 10.826], [-0.0, 1.898, 10.821], [-10.865, 2.486, 11.711], [-7.758, 2.485, 11.67], [-4.65, 2.486, 11.711], [-1.548, 2.494, 11.698], [-13.967, 2.494, 11.698], [-10.85, 4.384, 11.76], [-7.758, 4.377, 11.705], [-4.665, 4.384, 11.76], [-1.552, 4.384, 11.707], [-13.964, 4.384, 11.707], [-10.864, 4.963, 13.595], [-7.758, 4.987, 13.483], [-4.651, 4.963, 13.595], [-1.539, 4.97, 13.517], [-13.977, 4.97, 13.517], [-10.877, 1.876, 13.505], [-7.758, 1.874, 13.426], [-4.638, 1.875, 13.505], [-1.538, 1.874, 13.491], [-13.978, 1.874, 13.491], [-12.45, 2.503, 14.365], [-9.307, 2.459, 14.359], [-6.208, 2.459, 14.359], [-3.066, 2.503, 14.366], [-15.515, 2.509, 14.355], [-12.452, 4.355, 14.364], [-9.258, 4.335, 14.458], [-6.258, 4.335, 14.459], [-3.064, 4.355, 14.364], [-0.0, 4.357, 14.331], [-15.517, 4.304, 16.502], [-14.17, 6.732, 16.678], [-18.188, 4.296, 16.528], [-16.863, 6.732, 16.678], [-20.799, 4.268, 16.768], [-19.526, 6.718, 16.739], [-23.274, 4.248, 16.237], [-22.048, 6.726, 16.807], [-25.75, 4.268, 16.769], [-24.502, 6.726, 16.807], [-28.359, 4.296, 16.528], [-27.023, 6.718, 16.739], [-16.8, 5.128, 18.758], [-15.517, 7.638, 18.751], [-19.368, 5.128, 18.82], [-18.097, 7.651, 18.773], [-21.998, 5.14, 18.846], [-20.68, 7.64, 18.892], [-24.55, 5.14, 18.846], [-23.274, 7.731, 18.891], [-27.181, 5.129, 18.822], [-25.868, 7.64, 18.893], [-14.234, 5.127, 18.755], [-28.452, 7.651, 18.774], [-15.517, 4.245, 21.124], [-14.224, 6.732, 21.124], [-18.103, 4.245, 21.124], [-16.81, 6.732, 21.124], [-20.689, 4.245, 21.124], [-19.396, 6.732, 21.124], [-23.274, 4.245, 21.124], [-21.982, 6.732, 21.124], [-25.86, 4.245, 21.124], [-24.567, 6.732, 21.124], [-28.446, 4.245, 21.124], [-27.153, 6.732, 21.124], [-16.81, 5.074, 23.349], [-15.517, 7.56, 23.349], [-19.396, 5.074, 23.349], [-18.103, 7.56, 23.349], [-21.982, 5.074, 23.349], [-20.689, 7.56, 23.349], [-24.567, 5.074, 23.349], [-23.274, 7.56, 23.349], [-27.153, 5.074, 23.349], [-25.86, 7.56, 23.349], [-14.224, 5.074, 23.349], [-28.446, 7.56, 23.349]]}, "run_times": ["search of a film's placings with PET-MAD (128 atoms): 83 s on 16 vCPUs (Intel Xeon).", "r²SCAN+rVV10 relaxation of a slab, 5 runs (48 to 128 atoms): 66 to 854 s each on 16 vCPUs (AMD EPYC, Intel Xeon).", "r²SCAN+rVV10 levels of a slab (128 atoms): 80 s on 16 vCPUs (AMD EPYC)."]}